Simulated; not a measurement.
{"formula": "SrLa2Pt9", "space_group": "R-3m", "property": "relaxed structure and formation energy", "method": {"name": "r²SCAN", "program": "our DFT code", "known_error": "On alloys and other crystals with few anions or none in our tests, it missed measured formation enthalpies by 0.05 eV per atom and volumes by 1.5% on average. Its competing phases and elements may have used any of our builds. Put on one zero, their energies agreed within 0.13 meV per atom in nine of ten, but about one magnetic run in fifty ended in another state."}, "notes": ["A learned potential took the relaxation's first steps, and DFT finished it. No distortion of lower symmetry was looked for, except any that an order of spins or orbitals brings, so the crystal may be unstable against one.", "The values with spin–orbit coupling rest on a further run, with no atom moved. All the others leave it out. In our tests on six compounds, our DFT code and VASP differed by 0.01 eV per atom on average in the coupling's effect on the formation energy.", "The hull is built from a list of measured and predicted phases of these elements, in the same method. Most of those were relaxed by a learned potential and then loosely by DFT, which in a few left the potential's cell as it was.", "In our tests the cohesive energies of 22 transition metals missed by 0.4 eV per atom on average, and a compound carries its elements' errors in proportion.", "The states at the Fermi level are averaged over about 0.1 eV.", "A label such as Pt1 counts that element's sites, in the structure's order.", "The formation energy is relative to fcc Sr (ferromagnetic in r²SCAN, unlike the real metal; the moments lower that metal by about 8 meV per Sr atom), double hcp La and fcc Pt.", "Our list of phases has no other structure of this formula, so none was compared."], "values": {"formation_energy_eV_per_atom": -0.929, "energy_above_hull_meV_per_atom": 30, "cohesive_energy_eV_per_atom": 5.99, "band_gap_eV": 0.0, "states_at_fermi_level_per_eV_per_atom": 0.69, "unenhanced_sommerfeld_coefficient_mJ_per_K2_per_mol_of_atoms": 1.63, "density_g_per_cm3": 15.16, "volume_Å3_per_atom": 19.36, "magnetic_order": "none", "formation_energy_with_spin_orbit_eV_per_atom": -0.898, "band_gap_with_spin_orbit_eV": 0.0, "states_at_fermi_level_with_spin_orbit_per_eV_per_atom": 0.7, "dimensions_of_bonding": 3, "is_polar": false, "nearest_neighbours_Å": {"Pt–Pt": 2.71, "La–Pt": 3.11, "Sr–Pt": 3.17}, "neighbours": {"Sr": "18 Pt (6 at 3.17 and 12 at 3.54 Å) and 2 La at 3.70 Å", "La": "12 Pt (6 at 3.11, 3 at 3.26 and 3 at 3.36 Å), 3 La at 3.51 Å and 1 Sr at 3.70 Å", "Pt1": "6 Pt at 2.73 Å and 6 La at 3.26 Å [icosahedron]", "Pt2": "9 Pt (3 at 2.71, 3 at 2.78 and 3 at 3.17 Å) and 3 Sr at 3.17 Å", "Pt3": "7 Pt at 2.71 to 2.78 Å, 3 La (2 at 3.11 and 1 at 3.36 Å) and 2 Sr at 3.54 Å [icosahedron]"}, "lowest_mixture_of_other_formulas": [{"formula": "La2Pt7", "space_group": "R-3m", "share_of_atoms": 0.75, "formation_energy_eV_per_atom": -0.962, "structure_is_by_analogy": true}, {"formula": "SrPt2", "space_group": "Fd-3m", "share_of_atoms": 0.25, "formation_energy_eV_per_atom": -0.946, "structure_is_from": "the Materials Project"}], "energy_above_that_mixture_meV_per_atom": 30}, "structure": {"cell": {"a": 5.49, "c": 26.702}, "sites": [["Sr", "3a", 0, 0, 0], ["La", "6c", 0, 0, 0.1384], ["Pt", "3b", 0, 0, 0.5], ["Pt", "6c", 0, 0, 0.3322], ["Pt", "18h", 0.165, 0.835, 0.2495]], "relaxed_in": "r²SCAN", "before_relaxation": {"source": "a calculated one from the Alexandria database", "space_group": "R-3m", "cell": {"a": 5.53, "c": 26.834}, "sites": [["Sr", "3a", 0, 0, 0], ["La", "6c", 0, 0, 0.1387], ["Pt", "3b", 0, 0, 0.5], ["Pt", "6c", 0, 0, 0.3322], ["Pt", "18h", 0.1649, 0.8351, 0.2492]]}}, "notes_on_the_results": {"notes": ["The relaxed crystal is itself among the listed phases, one from Alexandria.", "No lower state came from starting with parallel spins."]}, "run_times": {"relaxation_and_ground_state": ["The learned potential PET-MAD, first guess at the structure, which DFT may not use (12 atoms): 11 s on 4 vCPUs (AMD EPYC).", "Our DFT code, r²SCAN single point, 5 runs (12 atoms): from 12 s (49 k-points, spin-polarised) to 25 s (500 k-points) on 4 vCPUs, summing to 90 s.", "Our DFT code, r²SCAN relaxation (12 atoms, 196 k-points, 4 steps): 10 s on 16 vCPUs (AMD EPYC).", "Our DFT code, r²SCAN single point with band energies (12 atoms, 196 k-points, bands at 98 k-points): 11 s on 16 vCPUs (AMD EPYC).", "Our DFT code, r²SCAN single point with density of states (12 atoms, 108 k-points, 864-point k-mesh for the density of states): 10 s on 16 vCPUs (AMD EPYC).", "Our DFT code, r²SCAN+SOC single point with density of states (12 atoms, 108 k-points, 864-point k-mesh for the density of states): 37 s on 16 vCPUs (AMD EPYC).", "Together these used 25 vCPU-minutes."]}}